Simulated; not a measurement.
{"formula": "Cr(SO4)2", "space_group": "P1", "property": "band gap and magnetic moments under pressure", "method": {"name": "r²SCAN+U (U = 1 eV on Cr), from cells of slightly less and more volume with the shape and atoms relaxed, at 0 K", "program": "dft", "known_error": "In our tests of r²SCAN on nine mostly stiff crystals without moments, the gap's dE/d ln V was on average 1.0 eV from the measured one and its dE/dP 7 meV per GPa, though a soft crystal's error per GPa can be many times that, and those tests say nothing of a magnet's slopes."}, "notes": ["The remaining notes are on the crystal's structure and ground state.", "In our tests on oxides, the gap in r²SCAN with a U missed measured ones by 0.5 eV on average, and was about as often too wide as too narrow.", "r²SCAN+U can choose the wrong magnetic order, or give one to a crystal that really has none.", "With a U, an order of the d orbitals can distort a crystal far more than it really does."], "caution": "Some of these results are doubtful; see the notes after them.", "values": {"gap_slope_with_pressure_meV_per_GPa": 10.7, "gap_slope_with_log_volume_eV": -0.5, "least_direct_gap_slope_with_log_volume_eV": -0.57, "log_moment_slope_with_log_volume": 0.69, "hydrostatic_bulk_modulus_GPa": 46.2}, "structure": {"cell": {"a": 8.047, "b": 8.139, "c": 8.737, "alpha": 91.03, "beta": 116.88, "gamma": 119.6}, "sites": [["Cr", "1a", 0, 0, 0], ["Cr", "1a", 0.01, 0.5042, 0.5197], ["Cr", "1a", 0.4212, 0.6998, 0.1294], ["S", "1a", 0.1999, 0.316, 0.8196], ["S", "1a", 0.2258, 0.4033, 0.3225], ["S", "1a", 0.4956, 0.8779, 0.8278], ["S", "1a", 0.4989, 0.0959, 0.3106], ["S", "1a", 0.9229, 0.811, 0.3213], ["S", "1a", 0.9315, 0.6092, 0.8175], ["O", "1a", 0.027, 0.3391, 0.6757], ["O", "1a", 0.0638, 0.986, 0.4722], ["O", "1a", 0.0709, 0.2343, 0.1529], ["O", "1a", 0.077, 0.1112, 0.8253], ["O", "1a", 0.0776, 0.3789, 0.3912], ["O", "1a", 0.1637, 0.7019, 0.9792], ["O", "1a", 0.2755, 0.4397, 1], ["O", "1a", 0.2887, 0.5919, 0.2707], ["O", "1a", 0.3114, 0.0738, 0.1416], ["O", "1a", 0.3254, 0.7108, 0.6526], ["O", "1a", 0.3876, 0.374, 0.8034], ["O", "1a", 0.4196, 0.4097, 0.451], ["O", "1a", 0.4338, 0.0096, 0.8463], ["O", "1a", 0.4518, 0.0471, 0.4481], ["O", "1a", 0.5222, 0.7764, 0.973], ["O", "1a", 0.5636, 0.9669, 0.2595], ["O", "1a", 0.6818, 0.7102, 0.2812], ["O", "1a", 0.6936, 0.3038, 0.3624], ["O", "1a", 0.7128, 0.9704, 0.8389], ["O", "1a", 0.7799, 0.408, 0.7947], ["O", "1a", 0.8634, 0.7428, 0.8358], ["O", "1a", 0.9203, 0.8439, 0.1555], ["O", "1a", 0.9639, 0.6362, 0.6574], ["O", "1a", 0.9696, 0.6557, 0.3502]], "relaxed_in": "r²SCAN+U (U = 1 eV on Cr)", "starting_structure": "a calculated one from the Materials Project"}, "ground_state": {"method": "r²SCAN+U", "program": "dft", "energy_above_hull_meV_per_atom": 79, "band_gap_eV": 0.14, "magnetic_order": "ferromagnetic"}, "notes_on_the_results": {"notes": ["With 1% less and more volume (steps of 0.01 in ln V), and the shape and atoms relaxed, in the same magnetic order, the pressure changes by +0.47 and −0.45 GPa, which is a bulk modulus of 46.2 GPa. Each 1% of volume changes a by 0.36%, b by 0.33% and c by 0.36%, and the angles too.", "The r²SCAN+U gap changes by +4 meV when squeezed and by −6 meV when stretched, so dE/d ln V is −0.50 eV and dE/dP is 10.7 meV per GPa.", "The least direct gap changes by +5 meV when squeezed and by −7 meV when stretched, so its dE/d ln V is −0.57 eV and its dE/dP is 12.4 meV per GPa.", "The integral of the spin density's size, which is 0.27 μB per atom, changes by −0.66% when squeezed and by +0.72% when stretched, so d ln m/d ln V is 0.69. The net moment doesn't change.", "A slope of under 1 eV in the volume is within the method's error, so even its sign is unsure.", "The remaining notes are on the crystal's structure and ground state.", "The crystal's relaxation began in space group R3 with 33 atoms in the primitive cell, and didn't keep that symmetry."]}, "run_times": {"this_property": ["r²SCAN+U relaxation in a fixed cell, 9 runs (33 atoms, 120 k-points, spin-polarised): from 2.6 min (4 steps) to 15 min (7 steps) on 16 vCPUs, summing to 67 min.", "r²SCAN+U single point with band energies, 2 runs (33 atoms, 120 k-points, bands at 198 k-points, spin-polarised): 2.4 to 2.6 min each on 16 vCPUs (AMD EPYC).", "Together these used 19 vCPU-hours."]}}